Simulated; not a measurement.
{"formula": "Fr2LiLuI6", "space_group": "Fm-3m", "property": "band gap", "method": {"name": "HSE06, without phonons or spin–orbit coupling, but for the values that name the coupling", "program": "dft"}, "notes": ["The change that spin–orbit coupling makes to the gap is from HSE06 made self-consistent with it.", "The remaining notes are on the crystal's structure and ground state.", "Nearly all the compounds of Fr from which the hull is built are copies of like elements' compounds, so a missing competing phase is likelier than usual."], "structure": {"cell": {"a": 11.821}, "sites": [["Fr", "8c", 0.25, 0.25, 0.25], ["Li", "4a", 0, 0, 0], ["Lu", "4b", 0.5, 0.5, 0.5], ["I", "24e", 0.2502, 0, 0]], "relaxed_in": "r²SCAN+rVV10", "starting_structure": "a guess, made by putting other elements into another crystal's structure, with its cell estimated from like compounds, by learned potentials and a fit to DFT's volumes"}, "values": {"band_gap_eV": 4.29, "gap_type": "direct", "valence_top_at": "Γ", "conduction_bottom_at": "Γ", "least_direct_gap_eV": 4.29, "band_gap_with_spin_orbit_eV": 4.03, "least_direct_gap_with_spin_orbit_eV": 4.03}, "ground_state": {"method": "r²SCAN+rVV10", "program": "dft", "energy_above_hull_meV_per_atom": 0, "band_gap_eV": 3.67, "band_gap_with_spin_orbit_eV": 3.42, "magnetic_order": "none"}, "notes_on_the_results": {"on_the_method": {"known_error": "In our tests on ten ionic halides to which it gave 4 to 6 eV, HSE06 was 1.1 to 2.6 eV narrower than the measured band gap."}}, "run_times": {"this_property": ["HSE06 single point with band energies (10 atoms, 16 k-points, bands at 2 k-points): 13 s on 32 vCPUs (Intel Xeon).", "HSE06 single point (10 atoms, 2×2×2 k-mesh): 11 s on 16 vCPUs (AMD EPYC).", "HSE06+SOC single point (10 atoms, 2×2×2 k-mesh): 2.5 min on 32 vCPUs (Intel Xeon).", "Together these used 90 vCPU-minutes."]}}